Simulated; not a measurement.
{"formula": "C34H28S2", "space_group": "P-1", "property": "electric field gradients and quadrupole couplings", "method": {"name": "r²SCAN+rVV10", "program": "dft", "known_error": "In our tests on 74 crystals, 83 quadrupole couplings of various elements lay typically 10% from the measured ones, and within 25% four times in five, though small ones can be far off."}, "notes": ["The gradients are for atoms at rest. Vzz is the tensor's principal value of largest size. A coupling is the size of eQVzz/h, for the isotope's tabulated quadrupole moment Q (Stone, IAEA, INDC(NDS)-0833, 2021). A site's number counts its element's sites in the structure's order.", "Our tests had no ²H. Where water or a CH₃, NH₃ or NH₄ group turns, a measured coupling is an average, and can be far smaller."], "caution": "The crystal's structure or ground state is in some doubt; see the notes after the results.", "values": {"sites": {"C1": {"Vzz_1e21_V_per_m2": 3.37, "asymmetry": 0.15}, "C2": {"Vzz_1e21_V_per_m2": 2.91, "asymmetry": 0.31}, "C3": {"Vzz_1e21_V_per_m2": 1.6, "asymmetry": 0.63}, "C4": {"Vzz_1e21_V_per_m2": 2.4, "asymmetry": 0.22}, "C5": {"Vzz_1e21_V_per_m2": 1.49, "asymmetry": 0.28}, "C6": {"Vzz_1e21_V_per_m2": 0.7, "asymmetry": 0.61}, "C7": {"Vzz_1e21_V_per_m2": 2.51, "asymmetry": 0.29}, "C8": {"Vzz_1e21_V_per_m2": 2.1, "asymmetry": 0.11}, "C9": {"Vzz_1e21_V_per_m2": 1.6, "asymmetry": 0.69}, "C10": {"Vzz_1e21_V_per_m2": 2.01, "asymmetry": 0.07}, "C11": {"Vzz_1e21_V_per_m2": -1.82, "asymmetry": 0.61}, "C12": {"Vzz_1e21_V_per_m2": 3.2, "asymmetry": 0.35}, "C13": {"Vzz_1e21_V_per_m2": 0.59, "asymmetry": 0.28}, "C14": {"Vzz_1e21_V_per_m2": -2.46, "asymmetry": 0.15}, "C15": {"Vzz_1e21_V_per_m2": 2.82, "asymmetry": 0.35}, "C16": {"Vzz_1e21_V_per_m2": 2.37, "asymmetry": 0.23}, "C17": {"Vzz_1e21_V_per_m2": 0.71, "asymmetry": 0.61}, "H1": {"Vzz_1e21_V_per_m2": 2.84, "asymmetry": 0.04, "isotope": "2H", "quadrupole_coupling_size_MHz": 0.196, "highest_NQR_line_MHz": 0.149}, "H2": {"Vzz_1e21_V_per_m2": 2.82, "asymmetry": 0.08, "isotope": "2H", "quadrupole_coupling_size_MHz": 0.195, "highest_NQR_line_MHz": 0.15}, "H3": {"Vzz_1e21_V_per_m2": 2.8, "asymmetry": 0.05, "isotope": "2H", "quadrupole_coupling_size_MHz": 0.194, "highest_NQR_line_MHz": 0.148}, "H4": {"Vzz_1e21_V_per_m2": 2.78, "asymmetry": 0.04, "isotope": "2H", "quadrupole_coupling_size_MHz": 0.192, "highest_NQR_line_MHz": 0.146}, "H5": {"Vzz_1e21_V_per_m2": 2.78, "asymmetry": 0.03, "isotope": "2H", "quadrupole_coupling_size_MHz": 0.192, "highest_NQR_line_MHz": 0.146}, "H6": {"Vzz_1e21_V_per_m2": 2.93, "asymmetry": 0.05, "isotope": "2H", "quadrupole_coupling_size_MHz": 0.203, "highest_NQR_line_MHz": 0.155}, "H7": {"Vzz_1e21_V_per_m2": 2.8, "asymmetry": 0.04, "isotope": "2H", "quadrupole_coupling_size_MHz": 0.193, "highest_NQR_line_MHz": 0.147}, "H8": {"Vzz_1e21_V_per_m2": 2.78, "asymmetry": 0.02, "isotope": "2H", "quadrupole_coupling_size_MHz": 0.192, "highest_NQR_line_MHz": 0.145}, "H9": {"Vzz_1e21_V_per_m2": 2.79, "asymmetry": 0.04, "isotope": "2H", "quadrupole_coupling_size_MHz": 0.193, "highest_NQR_line_MHz": 0.146}, "H10": {"Vzz_1e21_V_per_m2": 2.97, "asymmetry": 0.09, "isotope": "2H", "quadrupole_coupling_size_MHz": 0.205, "highest_NQR_line_MHz": 0.158}, "H11": {"Vzz_1e21_V_per_m2": 2.81, "asymmetry": 0.03, "isotope": "2H", "quadrupole_coupling_size_MHz": 0.195, "highest_NQR_line_MHz": 0.147}, "H12": {"Vzz_1e21_V_per_m2": 2.79, "asymmetry": 0.04, "isotope": "2H", "quadrupole_coupling_size_MHz": 0.193, "highest_NQR_line_MHz": 0.147}, "H13": {"Vzz_1e21_V_per_m2": 2.8, "asymmetry": 0.04, "isotope": "2H", "quadrupole_coupling_size_MHz": 0.194, "highest_NQR_line_MHz": 0.147}, "H14": {"Vzz_1e21_V_per_m2": 2.91, "asymmetry": 0.08, "isotope": "2H", "quadrupole_coupling_size_MHz": 0.201, "highest_NQR_line_MHz": 0.155}, "S": {"Vzz_1e21_V_per_m2": 16.8, "asymmetry": 0.65, "Vzz_axis": "at 43° to its shortest bond (to C)", "isotope": "33S", "quadrupole_coupling_size_MHz": 28.3, "highest_NQR_line_MHz": 15.1}}}, "structure": {"cell": {"a": 7.831, "b": 7.938, "c": 10.762, "alpha": 90.43, "beta": 107.9, "gamma": 105.13}, "sites": [["C", "2i", 0.0007, 0.3503, 0.4243], ["C", "2i", 0.0538, 0.3562, 0.1194], ["C", "2i", 0.0839, 0.6712, 0.48], ["C", "2i", 0.0827, 0.2501, 0.0285], ["C", "2i", 0.0851, 0.5222, 0.4024], ["C", "2i", 0.1431, 0.6484, 0.8917], ["C", "2i", 0.1821, 0.581, 0.3122], ["C", "2i", 0.1826, 0.8252, 0.4342], ["C", "2i", 0.2091, 0.4702, 0.2144], ["C", "2i", 0.2307, 0.0088, 0.4558], ["C", "2i", 0.2424, 0.7673, 0.335], ["C", "2i", 0.2607, 0.2544, 0.0272], ["C", "2i", 0.2899, 0.1392, 0.9292], ["C", "2i", 0.3247, 0.089, 0.3736], ["C", "2i", 0.391, 0.4753, 0.2148], ["C", "2i", 0.4127, 0.3684, 0.1212], ["C", "2i", 0.438, 0.4151, 0.6813], ["H", "2i", -0.004, 0.7614, 0.6329], ["H", "2i", 0.0378, 0.8352, 0.0455], ["H", "2i", 0.1513, 0.5223, 0.857], ["H", "2i", 0.1654, 0.0954, 0.843], ["H", "2i", 0.2016, 0.7473, 0.8346], ["H", "2i", 0.1991, 0.0814, 0.5274], ["H", "2i", 0.2323, 0.6799, 0.9939], ["H", "2i", 0.322, 0.0222, 0.9725], ["H", "2i", 0.313, 0.4469, 0.6869], ["H", "2i", 0.3784, 0.2274, 0.3678], ["H", "2i", 0.4076, 0.2074, 0.8977], ["H", "2i", 0.4185, 0.2749, 0.6902], ["H", "2i", 0.4468, 0.4363, 0.5829], ["H", "2i", 0.4474, 0.6265, 0.8778], ["S", "2i", 0.3548, 0.9421, 0.2691]], "relaxed_in": "r²SCAN+rVV10", "starting_structure": "a measured one from the Crystallography Open Database"}, "ground_state": {"method": "r²SCAN+rVV10", "program": "dft", "energy_above_hull_meV_per_atom": 151, "magnetic_order": "none"}, "notes_on_the_results": {"notes": ["By Löwdin's projections, S's p orbital along the axis of Vzz holds 0.97 electrons, and the two across it 1.50 each on average. These counts move charge from anions to cations, so they compare only between sites with like neighbours, and to about 0.03 electron. In our tests such counts followed large changes of a gradient, but not always those of about 10%.", "The remaining notes are on the crystal's structure and ground state.", "In our tests on crystals of molecules, so narrow a gap in r²SCAN+rVV10 was typically 25 to 40% narrower than HSE06's, which may itself be too narrow."]}, "run_times": {"this_property": ["r²SCAN+rVV10 single point with electric field gradients (64 atoms, 75 k-points): 29 s on 16 vCPUs (Intel Xeon).", "r²SCAN+rVV10 single point (64 atoms, 75 k-points): 60 s on 16 vCPUs (Intel Xeon).", "Together these used 24 vCPU-minutes."]}}